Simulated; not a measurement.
{"material": "amorphous SiO₂/largely crystalline HfO₂ with an oxide layer of 50% Ra and 50% Zr, at 10.9×10¹⁴ cations/cm²", "family": "thinner and thicker dipole layers between amorphous silica and largely crystalline hafnia", "design": {"dopant": "Ra", "codopant": "Zr", "share": 50, "cations": 12}, "added_cations_1e14_per_cm2": {"Ra": 5.44, "Zr": 5.44}, "method": "Learned potentials made this structure. NEP89 quenched the two films, and PET-MAD relaxed them, and then, with every mass set to 25 u, melted the middle of the stack at 5000 K, held it at 3200 K for 4.5 ps, cooled it to 1400 K in 9 ps and then to 100 K, and relaxed it. r²SCAN at 500 eV (PAW, Γ point, dipole correction) then relaxed it for up to 12 steps, towards 0.12 eV/Å. Atoms tagged 0 stayed where the potentials put them, and those tagged 2 moved as one body. The undoped stacks' and crystalline oxides' values were calculated beforehand in the DFT code, with the same PAW files. A threshold shift is the vacuum step of a blank, which is the same stack with a layer of HfO₂, less this stack's. The blank's layer has as many cations as this one. What HSE06 adds to the blank is taken from a blank with eight. No cell was tested for whether bonds still join the silica to the hafnia.", "check_against_measurements": "At this dose the method failed its check. With La, Al and Y, mean shifts from the blank were 0.37 V off, where predicting no shift gives 0.29, though the three came out in the measured order. From the stack with no layer, which wasn't the check's zero, they were 0.20 V off. The measured values were interpolated or scaled from other doses, and the other elements and quantities are unchecked at this one. No measured shift was compared for Ra. No measured shift was compared for Zr.", "limits": "There is no silicon channel, gate metal or fixed charge, and the layer was put at the interface by hand. The potentials have no explicit long-range electrostatics. PET-MAD's energies favour large dipoles more than r²SCAN's do, so it probably exaggerates differences between layers. The slab's free faces can set its gap. The melt's height is fixed by an assumed volume for each oxide, which the added thickness mostly repeats.", "note": "This is one small glass. Its step scatters from glass to glass by 0.6 to 1.2 V, depending on the layer, so only the mean of many is a prediction. A state's shares are as the DFT code divides it among the atoms, and another division would give other shares.", "zero_of_the_shifts": "The blank only adds HfO₂ to HfO₂, which should shift nothing, yet its vacuum step lies 0.41 ± 0.05 V from that of the stack with no layer, for an unknown cause. So the zero of these shifts is unsure by about that much, and those from the blank were mostly more negative than the measured ones.", "threshold_shift_of_all_cells_V": {"mean": -0.946, "standard_error": 0.072, "cells": 127, "mean_from_the_stack_with_no_layer": -0.534}, "r2SCAN": {"vacuum_step_hafnia_less_silica_eV": 0.176, "slab_gap_eV": 3.652, "highest_filled_state_shares": {"Si": 0.0, "O": 0.95, "Hf": 0.04, "Zr": 0.0, "Ra": 0.01}, "lowest_empty_state_shares": {"Si": 0.09, "O": 0.6, "Hf": 0.01, "Zr": 0.05, "Ra": 0.25}, "threshold_shift_V": -1.899, "largest_force_left_eV_per_angstrom": 0.104, "dopants": {"Ra": {"effective_coordination_number": 5.99, "oxygen_bond_angstrom": 2.77, "share_of_its_oxygens_on_Si": 0.29, "share_of_its_oxygens_on_Hf": 0.52}, "Zr": {"effective_coordination_number": 4.95, "oxygen_bond_angstrom": 2.05, "share_of_its_oxygens_on_Si": 0.19, "share_of_its_oxygens_on_Hf": 0.59}}, "Si_O_Si_bridges": 45, "oxygens_on_one_Si": 6, "O_O_bonds": 0}, "structure_from_the_learned_potentials": {"cell_angstrom": [10.5, 10.5, 31.0], "elements": "Si Si O O Si O O Si O Si Si Si O O O O Si Si O O O O Si O O O O O Si O Si O O O O O Si O Si O Si O O O O O O O O O Si O Si Si Si Si O Si O O O O O Si Si O O O O O O Si O O O O O O Hf O O O O O Hf O O Hf O Hf O O Hf O O O Hf Hf O Hf Hf O O Hf O O O O Hf Hf O Hf Hf Hf O O O O Hf O O O O O O O Hf O Hf Hf O O Hf O O O O Hf Hf Hf O Hf O O Zr Zr Zr O O O Ra O O O O O O O O Ra O Ra Zr O O Ra O O Ra O Zr Ra O Zr", "tags": "100111101110010111010010101001011010100111000111111010001110000100111010112212212112222221111121121222211212222121211112221111112122212121211122111111111111111111111111111111", "positions_angstrom": [[7.377, 4.791, 12.773], [10.06, 7.42, 6.177], [2.42, 7.739, 7.315], [3.618, 8.04, 9.622], [1.216, 3.574, 12.9], [0.548, 3.514, 9.224], [8.657, 4.261, 10.128], [6.4, 3.985, 6.723], [5.93, 9.796, 10.441], [2.832, 1.309, 11.827], [8.369, 1.827, 11.882], [7.18, 6.887, 5.87], [9.618, 8.591, 7.228], [4.343, 1.1, 11.276], [2.889, 2.609, 8.239], [0.773, 9.221, 9.572], [10.09, 3.548, 10.486], [7.664, 5.198, 9.214], [6.654, 5.325, 5.78], [0.336, 4.294, 11.715], [2.307, 5.9, 5.519], [6.117, 7.909, 5.14], [5.074, 5.157, 10.719], [0.992, 3.598, 6.713], [4.102, 4.169, 9.924], [8.722, 7.001, 5.311], [0.211, 6.498, 10.244], [6.251, 1.048, 8.287], [8.091, 9.01, 7.593], [8.076, 0.789, 22.04], [3.432, 8.661, 8.165], [4.211, 8.91, 12.064], [2.695, 0.374, 13.14], [0.709, 1.144, 8.161], [8.341, 6.657, 9.511], [4.889, 4.062, 7.292], [9.179, 6.698, 10.897], [2.571, 5.163, 7.994], [4.986, 8.916, 5.765], [9.685, 8.195, 11.491], [1.543, 0.106, 9.121], [2.541, 2.879, 12.179], [0.806, 8.001, 5.272], [0.138, 6.085, 6.937], [6.625, 2.439, 6.142], [8.074, 3.284, 12.708], [7.306, 1.376, 10.736], [8.356, 5.968, 12.104], [9.707, 2.05, 10.976], [6.161, 5.631, 9.66], [3.488, 7.791, 11.181], [2.778, 10.134, 8.158], [0.617, 8.025, 10.632], [1.266, 2.675, 8.048], [3.678, 4.028, 8.359], [6.469, 0.862, 6.662], [2.496, 9.952, 15.733], [5.141, 10.268, 11.766], [6.963, 5.209, 14.232], [7.447, 4.266, 7.922], [7.717, 10.283, 6.606], [4.834, 8.659, 7.371], [3.55, 8.438, 5.078], [6.896, 0.279, 9.588], [1.484, 5.181, 6.768], [7.299, 7.582, 7.356], [1.892, 0.798, 10.56], [8.009, 9.706, 9.064], [8.607, 0.908, 13.165], [5.354, 0.035, 5.737], [5.708, 10.463, 13.241], [2.321, 7.546, 5.7], [2.701, 9.48, 20.243], [5.253, 2.84, 20.289], [3.635, 4.359, 25.871], [6.08, 7.853, 25.919], [5.068, 0.924, 21.874], [6.4, 6.101, 24.106], [7.517, 0.853, 24.386], [10.332, 1.066, 15.696], [3.679, 6.098, 23.91], [7.738, 5.935, 20.256], [10.268, 4.394, 21.974], [8.934, 9.601, 23.91], [7.518, 4.352, 24.392], [8.888, 7.854, 25.867], [3.634, 0.854, 25.862], [2.269, 7.85, 24.388], [6.075, 0.849, 25.911], [1.208, 4.437, 20.487], [2.456, 4.398, 22.197], [4.477, 7.823, 14.773], [8.976, 9.39, 21.793], [8.484, 9.425, 16.853], [8.882, 0.855, 25.863], [8.364, 8.655, 19.946], [1.184, 7.873, 20.585], [10.182, 6.101, 25.495], [2.538, 7.839, 22.256], [2.269, 4.352, 24.393], [4.934, 9.599, 25.49], [6.399, 2.603, 24.104], [1.154, 9.602, 24.108], [3.847, 2.627, 21.836], [2.854, 5.657, 16.447], [6.079, 4.348, 25.922], [5.712, 9.651, 20.23], [8.928, 2.606, 23.91], [4.931, 6.1, 25.498], [2.265, 0.853, 24.391], [3.678, 2.609, 23.912], [9.136, 6.137, 21.758], [7.52, 7.851, 24.392], [1.621, 0.895, 20.063], [1.15, 6.101, 24.101], [0.111, 2.387, 20.518], [7.718, 7.804, 22.252], [6.023, 7.601, 18.186], [9.115, 2.698, 21.833], [8.886, 4.359, 25.868], [3.682, 9.599, 23.906], [1.148, 2.602, 24.101], [2.487, 0.923, 22.099], [5.035, 7.79, 21.711], [2.617, 2.815, 20.196], [0.074, 9.998, 20.66], [1.651, 0.951, 16.751], [8.062, 0.588, 18.894], [10.181, 9.6, 25.497], [3.828, 6.133, 21.769], [0.83, 7.849, 25.918], [0.825, 0.853, 25.92], [4.931, 2.602, 25.497], [4.988, 4.406, 22.288], [0.829, 4.349, 25.918], [7.827, 4.38, 22.352], [3.638, 7.852, 25.86], [4.07, 9.598, 21.734], [10.18, 2.602, 25.495], [6.464, 7.666, 20.1], [10.3, 7.84, 22.078], [6.418, 1.066, 20.186], [6.405, 9.6, 24.098], [8.928, 6.103, 23.91], [7.006, 0.445, 17.037], [6.404, 4.437, 20.887], [9.591, 9.592, 18.567], [5.741, 1.345, 18.288], [2.321, 2.718, 16.103], [0.296, 0.757, 18.309], [0.297, 9.952, 13.642], [0.005, 6.128, 20.227], [0.694, 8.35, 18.625], [5.951, 4.55, 11.937], [1.918, 7.913, 11.618], [7.667, 2.044, 16.089], [0.339, 2.386, 13.499], [2.489, 6.191, 20.202], [5.528, 10.012, 16.019], [7.101, 7.4, 15.892], [1.646, 4.648, 14.015], [9.098, 3.213, 18.207], [1.327, 4.443, 16.253], [7.738, 2.843, 20.371], [2.801, 0.965, 18.362], [3.412, 8.033, 17.771], [4.156, 6.325, 11.446], [9.83, 4.068, 15.714], [4.104, 3.413, 18.051], [5.156, 5.842, 20.115], [4.236, 9.718, 14.539], [4.145, 5.349, 14.159], [1.045, 4.207, 18.27], [9.2, 2.396, 14.762]]}, "structure_after_r2SCAN": {"cell_angstrom": [10.5, 10.5, 31.0], "elements": "Si Si O O Si O O Si O Si Si Si O O O O Si Si O O O O Si O O O O O Si O Si O O O O O Si O Si O Si O O O O O O O O O Si O Si Si Si Si O Si O O O O O Si Si O O O O O O Si O O O O O O Hf O O O O O Hf O O Hf O Hf O O Hf O O O Hf Hf O Hf Hf O O Hf O O O O Hf Hf O Hf Hf Hf O O O O Hf O O O O O O O Hf O Hf Hf O O Hf O O O O Hf Hf Hf O Hf O O Zr Zr Zr O O O Ra O O O O O O O O Ra O Ra Zr O O Ra O O Ra O Zr Ra O Zr", "tags": "100111101110010111010010101001011010100111000111111010001110000100111010112212212112222221111121121222211212222121211112221111112122212121211122111111111111111111111111111111", "positions_angstrom": [[7.345, 4.737, 12.792], [10.06, 7.42, 6.177], [2.42, 7.739, 7.315], [3.622, 7.994, 9.596], [1.105, 3.452, 12.979], [0.555, 3.497, 9.236], [8.666, 4.224, 10.106], [6.4, 3.985, 6.723], [5.92, 9.812, 10.479], [2.767, 1.247, 11.857], [8.35, 1.792, 11.881], [7.18, 6.887, 5.87], [9.618, 8.591, 7.228], [4.282, 1.071, 11.3], [2.889, 2.609, 8.239], [0.766, 9.173, 9.526], [10.083, 3.497, 10.502], [7.655, 5.167, 9.241], [6.654, 5.325, 5.78], [0.286, 4.218, 11.761], [2.307, 5.9, 5.519], [6.117, 7.909, 5.14], [5.061, 5.126, 10.747], [0.992, 3.598, 6.713], [4.1, 4.147, 9.915], [8.722, 7.001, 5.311], [0.194, 6.439, 10.231], [6.251, 1.048, 8.287], [8.091, 9.01, 7.593], [7.817, 0.642, 22.142], [3.432, 8.661, 8.165], [4.197, 8.863, 12.023], [2.621, 0.262, 13.12], [0.709, 1.144, 8.161], [8.333, 6.63, 9.498], [4.889, 4.062, 7.292], [9.16, 6.651, 10.897], [2.571, 5.163, 7.994], [4.986, 8.916, 5.765], [9.666, 8.159, 11.448], [1.524, 0.085, 9.122], [2.455, 2.801, 12.242], [0.806, 8.001, 5.272], [0.138, 6.085, 6.937], [6.625, 2.439, 6.142], [8.041, 3.238, 12.693], [7.288, 1.405, 10.702], [8.318, 5.907, 12.076], [9.682, 1.997, 10.951], [6.152, 5.596, 9.681], [3.473, 7.744, 11.164], [2.778, 10.134, 8.158], [0.601, 7.975, 10.593], [1.266, 2.675, 8.048], [3.678, 4.028, 8.359], [6.469, 0.862, 6.662], [2.31, 9.811, 15.742], [5.093, 10.248, 11.811], [6.941, 5.169, 14.245], [7.447, 4.266, 7.922], [7.717, 10.283, 6.606], [4.834, 8.659, 7.371], [3.55, 8.438, 5.078], [6.876, 0.278, 9.607], [1.484, 5.181, 6.768], [7.299, 7.582, 7.356], [1.847, 0.764, 10.558], [7.982, 9.696, 9.059], [8.524, 0.802, 13.11], [5.354, 0.035, 5.737], [5.594, 10.429, 13.303], [2.321, 7.546, 5.7], [2.448, 9.316, 20.342], [5.0, 2.684, 20.404], [3.369, 4.207, 25.972], [5.814, 7.702, 26.019], [4.806, 0.782, 21.974], [6.134, 5.95, 24.207], [7.251, 0.702, 24.487], [10.161, 0.824, 15.716], [3.413, 5.947, 24.011], [7.474, 5.795, 20.379], [9.996, 4.24, 22.039], [8.668, 9.449, 24.01], [7.252, 4.201, 24.493], [8.622, 7.702, 25.968], [3.368, 0.703, 25.962], [2.003, 7.699, 24.489], [5.809, 0.697, 26.012], [0.956, 4.289, 20.576], [2.188, 4.249, 22.294], [4.26, 7.722, 14.69], [8.719, 9.239, 21.891], [8.242, 9.257, 16.961], [8.616, 0.704, 25.964], [8.113, 8.498, 20.059], [0.927, 7.718, 20.685], [9.916, 5.95, 25.596], [2.267, 7.682, 22.361], [2.003, 4.201, 24.493], [4.668, 9.448, 25.591], [6.133, 2.452, 24.205], [0.888, 9.45, 24.209], [3.585, 2.47, 21.929], [2.715, 5.464, 16.512], [5.813, 4.197, 26.023], [5.462, 9.508, 20.362], [8.662, 2.455, 24.011], [4.665, 5.948, 25.599], [1.999, 0.702, 24.492], [3.412, 2.458, 24.012], [8.876, 5.992, 21.856], [7.254, 7.699, 24.493], [1.368, 0.725, 20.141], [0.884, 5.949, 24.202], [-0.153, 2.208, 20.626], [7.458, 7.663, 22.363], [5.791, 7.488, 18.317], [8.843, 2.544, 21.918], [8.62, 4.207, 25.969], [3.416, 9.447, 24.006], [0.882, 2.45, 24.202], [2.23, 0.756, 22.202], [4.766, 7.641, 21.831], [2.348, 2.641, 20.304], [-0.178, 9.844, 20.756], [1.444, 0.756, 16.824], [7.812, 0.425, 18.997], [9.915, 9.449, 25.598], [3.564, 5.984, 21.866], [0.564, 7.698, 26.019], [0.559, 0.702, 26.02], [4.665, 2.45, 25.598], [4.725, 4.255, 22.398], [0.563, 4.198, 26.019], [7.561, 4.225, 22.457], [3.372, 7.701, 25.961], [3.814, 9.456, 21.831], [9.914, 2.45, 25.596], [6.198, 7.522, 20.219], [10.037, 7.697, 22.183], [6.162, 0.927, 20.26], [6.139, 9.448, 24.199], [8.662, 5.952, 24.01], [6.785, 0.288, 17.125], [6.138, 4.29, 20.996], [9.333, 9.43, 18.667], [5.515, 1.197, 18.36], [2.096, 2.52, 16.205], [0.059, 0.594, 18.372], [0.231, 9.804, 13.647], [-0.252, 5.992, 20.338], [0.428, 8.188, 18.706], [5.914, 4.496, 11.959], [1.896, 7.887, 11.575], [7.497, 1.817, 16.087], [0.229, 2.238, 13.518], [2.228, 6.04, 20.306], [5.352, 9.832, 16.066], [6.792, 7.321, 15.99], [1.512, 4.513, 14.106], [8.911, 2.942, 18.295], [1.164, 4.28, 16.349], [7.492, 2.71, 20.447], [2.559, 0.748, 18.45], [3.16, 7.938, 17.84], [4.115, 6.276, 11.448], [9.692, 3.828, 15.777], [3.835, 3.244, 18.185], [4.893, 5.698, 20.227], [4.07, 9.612, 14.571], [4.037, 5.168, 14.235], [0.844, 4.069, 18.363], [9.069, 2.188, 14.822]]}, "run_times": ["melt and quench of 2 cells with the learned potential PET-MAD, 64 runs (174 atoms): 2,303 to 6,166 s each on 4 vCPUs (AMD EPYC, Intel Xeon).", "r²SCAN relaxation, 127 runs (174 atoms): 258 to 2,136 s each on 16 vCPUs (AMD EPYC, Intel Xeon).", "HSE06 single point, 4 runs (174 atoms): 678 to 1,135 s each on 16 vCPUs (AMD EPYC)."]}